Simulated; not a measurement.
{"formula": "CuGeAsSe", "space_group": "R3m", "property": "surface energy and work function", "of": {"face": "(0 1 -1 2)", "terminations": ["AsSe, with CuGe at 0.79 Å beneath it as cut", "CuGe, with AsSe at 0.79 Å beneath it as cut"]}, "method": {"name": "r²SCAN on a slab", "program": "dft", "known_error": "In our r²SCAN tests, work functions were 0.2 eV too low on average and up to 0.7 (37 faces of 16 crystals), and five elements' mean surface energies within 21% of measurement; compounds' are untested."}, "notes": ["The surface stress is rough: in our test on one face of a metal, it went from 0.8 to 1.9 N/m with the mesh and the thickness.", "The cut breaks 3.7 Cu–Se (2.38 Å) and 3.7 Ge–As (2.51 Å) bonds per nm², for the two new faces together.", "The slab's two sides differ, so its energy and stress are their means, and any pair of numbers is in the order of the terminations.", "The slab is bare and stoichiometric. A learned potential (PET-OMat) chose its cut and starting positions, from which r²SCAN relaxed it, with its middle held. A reconstruction may have been missed, and no other thickness was tried.", "The remaining notes are on the crystal's structure and ground state.", "r²SCAN puts Cu's and Ag's filled d levels too high, so such a compound's gap is typically 0.6 to 1.1 eV too narrow, and can close."], "values": {"mean_surface_energy_J_per_m2": 0.54, "work_function_eV": [5.8, 5.05], "mean_tensile_surface_stress_averaged_over_directions_N_per_m": 1.1, "outer_atoms_move_out_from_slab_middle_A": [{"Se": 0.01, "As": 0.04}, {"Ge": 0.35, "Cu": -0.65}]}, "structure": {"cell": {"a": 3.948, "c": 19.324}, "sites": [["Cu", "3a", 0, 0, 0], ["Ge", "3a", 0, 0, 0.4908], ["As", "3a", 0, 0, 0.8779], ["Se", "3a", 0, 0, 0.3682]], "relaxed_in": "r²SCAN", "starting_structure": "a calculated one from the Alexandria database", "slab": {"atoms": 20, "thickness_A": 16.1, "surface_cell": {"a": 3.95, "b": 6.83, "gamma": 90.0}}}, "ground_state": {"method": "r²SCAN", "program": "dft", "energy_above_hull_meV_per_atom": 0, "magnetic_order": "none"}, "run_times": {"this_property": ["The learned potential PET-OMat, first guess at the structure, which DFT may not use (4 atoms): 9 s on 4 vCPUs (Intel Xeon).", "The learned potential PET-OMat, screening and relaxations of candidate slabs, 3 runs (at most 112 atoms): from 36 s (1 face) to 3.1 min (12 faces) on 16 vCPUs, summing to 4.4 min.", "r²SCAN relaxation in a fixed cell (8 atoms, 100 k-points, cell with vacuum, 4 steps): 12 s on 4 vCPUs (AMD EPYC 9R45).", "r²SCAN single point, 2 runs: 19 s (8 atoms, 196 k-points, cell with vacuum) and 59 s (4 atoms, 2,156 k-points) on 4 vCPUs (Intel Xeon).", "r²SCAN relaxation in a fixed cell, 4 runs (cell with vacuum): from 48 s (20 atoms, 60 k-points, 6 steps) to 5.6 min (40 atoms, 30 k-points, 6 steps) on 16 vCPUs, summing to 11 min.", "r²SCAN single point, 5 runs: from 85 s (20 atoms, 112 k-points, cell with vacuum) to 2.6 min (40 atoms, 56 k-points, cell with vacuum) on 16 vCPUs (Intel Xeon), summing to 9.7 min.", "r²SCAN single point, 2 runs (4 atoms): 2.4 min (2,240 k-points) and 2.6 min (2,352 k-points) on 4 vCPUs (Intel Xeon).", "Together these used 7.2 vCPU-hours.", "These runs were for 5 cuts of its faces together."]}}